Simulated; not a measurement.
{"material": "amorphous La₂O₃", "defect": "Si in place of La", "method": "These results are calculated by density functional theory, in the hybrid HSE06 unless a key names another functional. The film is modelled by 6 periodic cells, with no surface, which were chosen from 9 for a low energy and a wide gap. First the learned potential PET-MAD-S 1.6 quenched them from the melt at about 400 K/ps, with springs to keep hot anions from pairing. r²SCAN then aged each by keeping whichever of over 100 local disturbances lowered it, and r²SCAN+rVV10 relaxed it to zero stress. Plain r²SCAN then relaxed its atoms once more. Each site is a random La atom of a cell. The film only relaxes about the defect, and isn't melted or annealed with it, so an impurity that was there during growth may be bonded otherwise. Our plane-wave PAW DFT code relaxed each charge at fixed volume and spin, first in r²SCAN (500 eV) from distorted starts and from the neighbouring charges' structures, and then in HSE06 (450 eV) from the best of those, at Γ. Spin–orbit coupling and zero-point motion are left out. Charged cells have Kumagai and Oba's correction, and vertical levels that of Gake et al., both in our own code, with the film's dielectric constants from perturbation theory in r²SCAN, at Γ in one to three of its cells.", "known_error": "In our tests, mostly on vacancies, H and main-group guests in oxides and nitrides, a site's thermodynamic level in HSE06 moved by 0.05 eV in VASP at the same structures (root mean square), by 0.2 in a cell four times as large, and by 0.2 with 60% more starts, which moved a mean of six sites by 0.1. Most hardly moved, and a few by 1 eV or more. Those starts moved HSE06's vertical levels by 0.4 eV, and formation energies in both HSE06 and r²SCAN by 0.2, apart from two sites in Si₃N₄. Where we compared them, HSE06's gaps of such cells lay from about 1.5 eV under measured ones (SiO₂ and AlN) to about 1 over (Nb₂O₅), so whether a level near an edge is in a real film's gap isn't settled.", "check_against_measurements": "In HSE06, eleven vertical levels in amorphous oxides were 0.9 eV from measured absorption, photoemission and detrapping energies (root mean square), which misses our bar of 0.6, though an absorption also has the attraction that these leave out. The error in a change was 1.2 eV, against 2.1 for predicting none. HSE06's thermodynamic levels in two silicate glasses failed against redox potentials in melts: under 80% of pairs were in order, and changes were worse than predicting none. A melt compensates each charge and these cells don't, and the errors follow the defect's charge, by about 1 eV for each unit.", "definitions": "A level is the Fermi level at which two relaxed charges are equal in energy, whatever barrier lies between them. A vertical level keeps the atoms of its first charge, and has no attraction between electron and hole. Each method's edges are its own highest filled and lowest empty levels of the same cell with nothing added. They can be tail states, and they and the film's own traps can lie on the miscoordinated atoms that a fast quench leaves. U is the level at which a charge gains an electron less that at which it loses one. It is given only at sites where every carrier is on or beside the defect, and the spin on the Si changes in both steps with no bond between anions made or broken, so its mean needn't be the difference of the mean levels. A carrier counts as spread if under about half of it lies in a sphere of 15 atoms' volume. So small a cell can't hold a shallow, hydrogen-like state. A state with no unpaired electron is spin-restricted. Each method has its own state of each charge, which is the lowest that it found, except that one with a spread carrier has to be 0.7 eV lower to count, and one with a carrier trapped elsewhere 0.5 eV. Charges that weren't tried can be lower, as the film itself can trap further carriers. A bond is any contact within 0.45 Å of the covalent radii's sum that no third atom bridges at over 80°. Formation energies have the Fermi level at the method's own valence edge, and exchange atoms with Si and double hcp La. They leave out what the glass itself gained, where undoing the defect shows a gain. If the Si held all the change, its formal valence would be the charge plus 3. An atom's spin or share is that in its Voronoi cell.", "charges_tried": ["+1", "0", "−1"], "site": "3 of 6", "caution": "Some of these results are doubtful; see the notes after them.", "place_angstrom": [5.44, 10.59, 2.0], "bonds_of_the_La_that_was_there_in_r2scan": "O at 2.28, O at 2.44, O at 2.47, O at 2.48, O at 2.50, O at 2.53, O at 2.98 Å", "the_host_cells_atoms_by_number_of_bonds_in_r2scan": {"La": {"5": 4, "6": 26, "7": 11, "8": 1}, "O": {"3": 3, "4": 49, "5": 10, "6": 1}}, "structure_before_relaxing_made_from_the_r2scan_host": {"lattice_angstrom": [[12.016, 0.162, -0.108], [0.164, 12.496, -0.089], [-0.107, -0.09, 12.37]], "positions_angstrom": {"La1": [8.09, 1.04, 2.44], "La2": [10.42, 8.41, 5.29], "La3": [-0.1, 2.39, 2.33], "La4": [3.98, 11.62, 10.92], "La5": [6.99, 3.82, 8.95], "La6": [6.84, 1.63, 11.67], "La7": [10.46, 0.33, 5.22], "La8": [6.87, 6.96, 11.58], "La9": [8.24, 8.17, 2.29], "La10": [6.95, 2.65, 5.37], "La11": [9.88, 7.03, 9.17], "La12": [1.73, 8.96, 7.64], "La13": [0.61, 5.46, 6.5], "La14": [4.09, 5.59, 7.23], "La15": [4.31, 4.54, 11.42], "La16": [10.5, 10.83, 1.85], "La17": [5.06, 8.24, 4.88], "La18": [2.74, 5.06, 3.24], "La19": [1.53, 2.1, 5.25], "La20": [10.28, 0.56, 11.14], "La21": [1.36, 2.12, 11.33], "La22": [0.82, 9.83, 11.17], "La23": [10.09, 4.97, 3.71], "La24": [1.81, 8.53, 3.94], "La25": [10.39, 3.1, 8.25], "La26": [7.29, 0.26, 8.06], "La27": [10.23, 10.38, 8.37], "La28": [7.69, 10.49, 11.68], "La29": [0.91, -0.04, 8.38], "La30": [6.61, 9.13, 8.41], "La31": [4.17, 1.62, 1.96], "La32": [3.94, 2.12, 8.11], "La33": [3.46, 7.8, 0.71], "La34": [1.84, 11.6, 1.88], "La35": [6.62, 4.45, 1.97], "La36": [7.77, 6.21, 6.21], "La37": [7.89, 10.69, 4.97], "La38": [4.38, 11.75, 5.57], "La39": [9.56, 4.2, 12.11], "La40": [11.58, 7.22, 1.03], "La41": [1.01, 6.06, 10.17], "O42": [9.82, 9.05, 0.65], "O43": [1.26, 7.61, 11.94], "O44": [11.86, 8.51, 9.18], "O45": [8.92, 2.59, 10.29], "O46": [5.72, 7.41, 7.06], "O47": [6.34, 10.86, 6.94], "O48": [0.58, 9.56, 2.28], "O49": [10.22, 6.06, 5.81], "O50": [6.15, 2.35, 3.12], "O51": [3.91, 8.79, 2.81], "O52": [0.32, 0.38, 3.64], "O53": [2.62, 3.73, 6.58], "O54": [11.26, 2.4, 12.38], "O55": [11.62, 11.53, 9.78], "O56": [3.37, 6.47, 4.98], "O57": [8.02, 0.51, 4.67], "O58": [4.53, 4.22, 9.1], "O59": [2.13, 6.62, 8.14], "O60": [2.72, 0.95, 9.76], "O61": [5.93, 1.59, 9.54], "O62": [8.09, 8.43, 10.17], "O63": [5.25, 2.86, 0.33], "O64": [6.81, 4.64, 11.18], "O65": [5.87, 10.48, 10.16], "O66": [5.72, 10.38, 4.26], "O67": [11.59, 5.16, 8.44], "O68": [8.32, 2.35, 7.31], "O69": [7.88, 10.73, 2.4], "O70": [11.08, 4.86, 1.6], "O71": [0.34, 4.13, 4.52], "O72": [11.8, 1.82, 9.55], "O73": [8.12, 6.11, 1.14], "O74": [1.67, 6.81, 2.33], "O75": [3.26, 9.58, 5.79], "O76": [7.74, 4.77, 4.2], "O77": [6.17, 4.46, 6.73], "O78": [0.59, 7.74, 5.82], "O79": [8.89, 12.37, 12.69], "O80": [10.71, 6.13, 11.22], "O81": [5.46, 1.21, 6.56], "O82": [3.86, 12.18, 3.16], "O83": [8.54, 5.4, 8.36], "O84": [1.99, 4.29, 11.29], "O85": [2.57, 0.61, 6.73], "O86": [9.27, 11.73, 6.82], "O87": [14.35, 10.63, 9.37], "O88": [2.57, 0.74, 0.43], "O89": [5.75, -0.14, 0.42], "O90": [3.02, 10.16, 12.54], "O91": [4.43, 5.47, 1.65], "O92": [7.6, 8.12, 4.58], "O93": [12.02, 11.83, 0.25], "O94": [8.65, 11.66, 9.81], "O95": [4.6, 6.82, 11.29], "O96": [10.21, 10.54, 4.2], "O97": [9.96, 2.22, 3.42], "O98": [6.44, 8.77, 0.72], "O99": [10.35, 7.37, 3.17], "O100": [0.09, 10.6, 7.09], "O101": [2.34, 2.74, 2.95], "O102": [8.15, 2.97, 0.99], "O103": [11.69, 1.76, 6.62], "O104": [8.92, 8.48, 7.31], "Si105": [5.44, 10.59, 2.0]}}, "gap_in_hse06_ev": 4.67, "gap_in_r2scan_ev": 3.67, "levels": [{"charges": "+1/0", "above_valence_edge_in_hse06_ev": 4.03, "below_conduction_edge_in_hse06_ev": 0.64, "above_valence_edge_in_r2scan_ev": 3.27, "notes_on_hse06": ["Here a carrier lies mainly on the film's atoms beyond the defect's first neighbours at charge 0, in a trap that the film has anyway or that the defect made."]}, {"charges": "0/−1", "above_valence_edge_in_hse06_ev": 4.33, "below_conduction_edge_in_hse06_ev": 0.34, "above_valence_edge_in_r2scan_ev": 3.44, "notes_on_hse06": ["Here a carrier lies mainly on the film's atoms beyond the defect's first neighbours at charge 0, in a trap that the film has anyway or that the defect made."]}], "vertical_levels": [{"from_charge": "−1", "to_charge": "0", "above_valence_edge_in_hse06_ev": 1.71, "below_conduction_edge_in_hse06_ev": 2.95}], "states_in_hse06": [{"charge": "+1", "unpaired_electrons": 0, "lowest_of_the_charges_tried_at_fermi_levels": "below 4.03 eV", "correction_included_in_hse06_ev": -0.13, "bonds_of_the_added_Si": "O at 1.61, O at 1.65, O at 1.67, O at 1.68 Å", "other_minima": [{"uncorrected_energy_over_this_in_hse06_ev": 0.13, "unpaired_electrons": 0}], "unpaired_electrons_tried_in_either_method": [0], "starts": {"HSE06": 2, "r²SCAN": 10}, "largest_force_ev_per_angstrom": 0.02, "relaxed_positions_of_atoms_that_moved_over_0.15_angstrom": {"La1": [8.42, 1.32, 2.51], "La2": [10.16, 8.37, 5.21], "La3": [0.21, 2.27, 2.27], "La4": [4.1, 11.36, 10.53], "La6": [6.88, 1.63, 11.81], "La7": [10.69, 0.16, 5.13], "La8": [6.73, 7.08, 11.62], "La9": [8.18, 8.39, 2.28], "La10": [6.95, 2.52, 5.51], "La15": [4.32, 4.55, 11.6], "La16": [10.72, 10.96, 1.74], "La19": [1.68, 2.22, 5.33], "La24": [1.63, 8.54, 3.95], "La26": [7.2, 0.21, 8.29], "La28": [7.92, 10.44, 11.42], "La30": [6.84, 9.15, 7.91], "La31": [4.15, 1.56, 2.29], "La33": [3.37, 8.02, 0.79], "La34": [2.13, 11.48, 1.81], "La35": [6.59, 4.49, 2.13], "La36": [7.77, 6.02, 6.21], "La37": [7.64, 10.95, 4.74], "La38": [3.98, 11.75, 5.61], "La39": [9.71, 4.12, 12.12], "O42": [9.53, 9.3, 0.53], "O44": [11.71, 8.53, 9.07], "O45": [8.88, 2.56, 10.46], "O46": [5.77, 7.29, 6.94], "O47": [5.75, 10.21, 5.91], "O48": [0.64, 9.57, 2.14], "O50": [6.27, 2.23, 3.23], "O51": [3.69, 8.8, 2.97], "O52": [-0.14, 0.02, 3.21], "O53": [2.75, 3.68, 6.7], "O56": [3.3, 6.52, 5.14], "O57": [8.36, 0.61, 4.78], "O60": [2.8, 0.84, 9.89], "O61": [5.95, 1.62, 9.7], "O62": [7.95, 8.4, 10.04], "O63": [5.23, 2.76, 0.46], "O64": [6.78, 4.86, 11.18], "O65": [6.03, 10.79, 9.41], "O66": [4.65, 11.56, 1.99], "O68": [8.28, 2.19, 7.51], "O69": [7.25, 11.08, 2.34], "O71": [0.45, 4.23, 4.59], "O73": [7.68, 6.43, 1.29], "O75": [2.9, 9.61, 5.73], "O76": [7.79, 4.62, 4.28], "O77": [6.16, 4.32, 6.83], "O78": [0.37, 7.83, 5.86], "O79": [8.99, 12.47, 12.77], "O81": [5.5, 0.96, 6.68], "O82": [3.02, 12.84, 3.91], "O83": [8.65, 5.18, 8.27], "O85": [2.57, 0.7, 6.94], "O86": [8.34, 10.92, 6.99], "O87": [14.36, 10.6, 9.13], "O88": [2.15, 1.12, 0.97], "O89": [6.04, -0.54, 0.05], "O90": [2.86, 10.18, 12.2], "O92": [7.53, 8.31, 4.51], "O93": [12.13, 11.74, 0.06], "O94": [8.86, 11.74, 9.81], "O95": [4.51, 6.87, 11.5], "O96": [9.87, 10.5, 4.03], "O97": [10.21, 2.44, 3.37], "O98": [6.13, 9.44, 0.68], "O99": [10.21, 7.44, 3.05], "O100": [-0.27, 10.94, 6.86], "O101": [2.5, 2.95, 3.13], "O102": [8.16, 3.13, 1.06], "O104": [8.96, 8.14, 7.31], "Si105": [5.98, 10.98, 1.3]}}, {"charge": "0", "unpaired_electrons": 1, "carriers": "some trapped elsewhere in the film", "lowest_of_the_charges_tried_at_fermi_levels": "above 4.03 eV and below 4.33 eV", "bonds_of_the_added_Si": "O at 1.61, O at 1.64, O at 1.67, O at 1.68 Å", "atoms_with_most_spin": [{"atom": "La18", "spin": 0.17, "from_the_added_atom_angstrom": 6.8, "bonds": "O at 2.26, O at 2.28, O at 2.34, O at 2.37, O at 2.95 Å"}, {"atom": "La35", "spin": 0.15, "from_the_added_atom_angstrom": 6.2, "bonds": "O at 2.36, O at 2.38, O at 2.43, O at 2.52, O at 2.57, O at 2.77 Å"}, {"atom": "La17", "spin": 0.13, "from_the_added_atom_angstrom": 4.6, "bonds": "O at 2.30, O at 2.33, O at 2.43, O at 2.57, O at 2.63, O at 2.67 Å"}], "other_minima": [{"uncorrected_energy_over_this_in_hse06_ev": 0.2, "unpaired_electrons": 1}], "unpaired_electrons_tried_in_either_method": [1], "starts": {"HSE06": 3, "r²SCAN": 20}, "largest_force_ev_per_angstrom": 0.03, "relaxed_positions_of_atoms_that_moved_over_0.15_angstrom": {"La1": [8.43, 1.36, 2.53], "La2": [10.1, 8.39, 5.22], "La3": [0.23, 2.29, 2.27], "La4": [4.09, 11.36, 10.55], "La6": [6.86, 1.65, 11.87], "La7": [10.69, 0.2, 5.11], "La8": [6.71, 7.09, 11.63], "La9": [8.15, 8.38, 2.29], "La10": [6.92, 2.52, 5.52], "La13": [0.57, 5.63, 6.47], "La15": [4.31, 4.58, 11.59], "La16": [10.7, 10.94, 1.76], "La18": [2.88, 5.24, 3.33], "La19": [1.69, 2.25, 5.34], "La23": [10.21, 4.85, 3.71], "La24": [1.6, 8.51, 3.99], "La26": [7.21, 0.22, 8.32], "La28": [7.88, 10.46, 11.43], "La30": [6.84, 9.15, 7.93], "La31": [4.14, 1.57, 2.31], "La32": [3.99, 2.1, 8.26], "La33": [3.38, 7.97, 0.8], "La34": [2.1, 11.48, 1.83], "La35": [6.52, 4.54, 2.21], "La36": [7.73, 6.0, 6.18], "La37": [7.62, 10.97, 4.76], "La38": [3.97, 11.76, 5.61], "O42": [9.47, 9.32, 0.54], "O44": [11.71, 8.54, 9.09], "O45": [8.82, 2.54, 10.54], "O47": [5.73, 10.19, 5.91], "O50": [6.27, 2.19, 3.23], "O51": [3.69, 8.72, 3.01], "O52": [-0.12, 0.0, 3.2], "O53": [2.77, 3.67, 6.73], "O56": [2.96, 6.63, 5.25], "O57": [8.36, 0.63, 4.8], "O60": [2.79, 0.84, 9.91], "O61": [5.94, 1.61, 9.74], "O62": [7.93, 8.4, 10.06], "O63": [5.21, 2.81, 0.5], "O64": [6.79, 4.88, 11.18], "O65": [6.03, 10.79, 9.45], "O66": [4.62, 11.54, 2.06], "O68": [8.3, 2.18, 7.54], "O69": [7.23, 11.04, 2.36], "O71": [0.44, 4.23, 4.64], "O73": [7.63, 6.43, 1.33], "O75": [2.87, 9.67, 5.73], "O76": [7.89, 4.51, 4.33], "O77": [6.2, 4.3, 6.89], "O78": [0.3, 7.92, 5.92], "O79": [8.95, 12.5, 12.78], "O81": [5.5, 0.93, 6.71], "O82": [3.01, 12.89, 3.93], "O83": [8.67, 5.16, 8.27], "O85": [2.57, 0.7, 6.95], "O86": [8.32, 10.91, 7.02], "O87": [14.36, 10.6, 9.15], "O88": [2.14, 1.12, 0.98], "O89": [6.0, -0.53, 0.09], "O90": [2.85, 10.2, 12.21], "O92": [7.56, 8.35, 4.54], "O93": [12.11, 11.73, 0.07], "O94": [8.87, 11.71, 9.82], "O95": [4.5, 6.92, 11.42], "O96": [9.86, 10.54, 4.05], "O97": [10.26, 2.41, 3.4], "O98": [6.08, 9.44, 0.69], "O99": [10.21, 7.46, 3.05], "O100": [-0.31, 11.02, 6.88], "O101": [2.5, 3.01, 3.12], "O102": [8.14, 3.18, 1.12], "O104": [8.94, 8.14, 7.34], "Si105": [5.94, 10.97, 1.34]}}, {"charge": "−1", "unpaired_electrons": 0, "carriers": "on or beside the defect", "lowest_of_the_charges_tried_at_fermi_levels": "above 4.33 eV", "correction_included_in_hse06_ev": 0.24, "bonds_of_the_added_Si": "O at 1.70, O at 1.70, O at 1.72, La at 3.46 Å", "other_minima": [{"uncorrected_energy_over_this_in_hse06_ev": 0.05, "unpaired_electrons": 0, "carriers": "some trapped elsewhere in the film"}], "unpaired_electrons_tried_in_either_method": [0, 2], "starts": {"HSE06": 2, "r²SCAN": 33}, "largest_force_ev_per_angstrom": 0.022, "relaxed_positions_of_atoms_that_moved_over_0.15_angstrom": {"La1": [8.22, 1.17, 2.43], "La3": [-0.1, 2.49, 2.45], "La4": [3.9, 11.5, 10.87], "La6": [6.64, 1.79, 11.74], "La7": [10.58, -0.02, 5.37], "La8": [7.32, 6.77, 11.28], "La11": [9.91, 6.92, 8.84], "La15": [4.36, 4.78, 11.45], "La17": [4.9, 8.36, 4.89], "La18": [3.04, 5.38, 2.99], "La21": [1.53, 2.09, 11.45], "La24": [1.69, 8.48, 3.86], "La25": [10.53, 2.88, 8.26], "La27": [10.1, 10.35, 8.46], "La28": [7.81, 10.4, 11.66], "La31": [4.21, 1.62, 2.26], "La33": [4.48, 8.4, 0.64], "La36": [7.59, 6.36, 6.14], "La37": [7.7, 10.85, 4.86], "La38": [4.23, 11.88, 5.52], "O43": [0.98, 7.48, 11.88], "O44": [11.77, 8.49, 8.99], "O45": [9.13, 2.66, 10.24], "O46": [5.58, 7.5, 7.01], "O47": [6.18, 10.72, 6.74], "O49": [10.04, 6.13, 6.02], "O50": [6.21, 2.52, 3.19], "O51": [3.79, 8.32, 2.85], "O52": [-0.27, 0.17, 3.28], "O54": [11.42, 2.35, 12.46], "O56": [3.57, 6.4, 5.03], "O57": [8.27, 0.59, 4.65], "O62": [8.34, 8.72, 10.04], "O63": [5.03, 2.93, 0.41], "O64": [6.77, 4.42, 11.22], "O66": [5.68, 11.58, 3.57], "O67": [11.5, 5.04, 8.36], "O69": [7.69, 10.72, 2.24], "O71": [0.1, 3.9, 4.79], "O72": [11.97, 1.76, 9.64], "O73": [8.29, 6.06, 1.06], "O74": [1.24, 6.6, 2.69], "O75": [3.12, 9.68, 5.65], "O76": [7.7, 4.95, 4.19], "O79": [9.07, 12.3, 12.77], "O80": [10.5, 6.05, 11.03], "O82": [3.01, 12.87, 3.76], "O83": [7.86, 6.01, 8.73], "O86": [9.08, 11.59, 6.8], "O88": [2.76, 0.68, 0.55], "O89": [6.06, 0.14, 1.18], "O90": [2.84, 10.09, 12.35], "O91": [4.73, 5.79, 1.43], "O92": [7.28, 8.32, 4.48], "O93": [12.16, 11.73, 0.16], "O95": [5.01, 6.96, 11.1], "O96": [9.96, 10.44, 4.15], "O97": [9.83, 2.71, 3.21], "O98": [6.83, 8.56, 0.35], "O99": [10.2, 7.39, 3.25], "O100": [-0.07, 10.64, 6.97], "O101": [2.44, 3.11, 2.98], "O103": [11.75, 1.51, 6.7], "O104": [8.8, 8.51, 7.2], "Si105": [6.07, 11.17, 1.97]}}], "notes_on_the_results": {"caution": ["This cell began to crystallise in the search, at one charge or more, by the strength of its Bragg reflections. So its levels and bonds needn't be an amorphous film's, and its searched states are given no formation energy."]}}